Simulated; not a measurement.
{"formula": "HfZrN2", "space_group": "P6_3/mmc", "property": "orbital make-up of the electronic states", "method": {"name": "r²SCAN, with Löwdin's projections of the states", "program": "our DFT code", "known_error": "In our tests on 61 crystals, our DFT code and VASP agreed within 0.05 eV on a centre and 1 point on a share nine times in ten, but another choice of orbitals often changes a share by 10 to 60% of itself, and typically moves a centre by 0.1 eV, or by 0.3 for an early metal's d and 0.7 for a metal's p."}, "notes": ["Our DFT code projects the states on free atoms' orbitals, made orthogonal by Löwdin's method, and our own script averages over energy, so counts and shares are approximate.", "A shell's centre is the mean energy of the middle 80% of its filled states, over all its element's atoms, and its marks are the means around their 10% and 90% points. Its count includes its share of the bonds, so a formally empty shell has one too.", "What a shell has below the lowest energy that is counted, as in the 2s bands of N, O and F, is left out, so its count can be short.", "Energies are from the Fermi level, and states are counted down to −12 eV. A shell may have gaps between its marks, so its centre is a mean and needn't be a level. Weight in a distant band can pull a mark far out, and the centre too.", "Densities of states are of both spins, and are converged to about 5%, except beside narrow peaks and in dips. Those at the Fermi level are averaged over about 0.1 eV, so beside a steep edge they take in its tail.", "The rest of the states lies in shells that aren't named, such as most elements' outer s, or in no orbital, as between the atoms. Most metals' empty p shells aren't projected on, so their neighbours' counts and shares take in part of that weight.", "These states are calculated without spin–orbit coupling, which would split Hf 5d."], "caution": "The crystal's structure or ground state is in some doubt; see the notes after the results.", "values": {"filled_shells": {"Hf 5d": {"electrons_per_atom": 2.2, "centre_eV": -5.28, "lower_mark_eV": -7.3, "upper_mark_eV": -1.5}, "Zr 4d": {"electrons_per_atom": 2.6, "centre_eV": -3.52, "lower_mark_eV": -6.7, "upper_mark_eV": -0.6}, "N 2p": {"electrons_per_atom": 4.1, "centre_eV": -5.44, "lower_mark_eV": -7.1, "upper_mark_eV": -3.7}}, "states_at_the_fermi_level_per_eV_per_atom": 0.061, "mean_states_per_eV_per_atom_in_ranges_from_the_fermi_level": {"−1.5 to 0 eV": 0.24, "−0.3 to 0 eV": 0.073, "0 to 0.3 eV": 0.053, "0 to 1.5 eV": 0.29}, "shares_at_the_fermi_level_percent": {"Zr 4d": 47, "Hf 5d": 28, "N 2p": 18, "the rest": 6}, "states_at_the_fermi_level_per_eV_per_atom_of_its_element": {"Hf 5d": 0.07, "Zr 4d": 0.12, "N 2p": 0.022}}, "structure": {"cell": {"a": 3.193, "c": 10.766}, "sites": [["Hf", "2a", 0, 0, 0], ["Zr", "2c", "1/3", "2/3", 0.25], ["N", "4f", "1/3", "2/3", 0.6151]], "relaxed_in": "r²SCAN", "starting_structure": "a calculated one from the Alexandria database"}, "ground_state": {"method": "r²SCAN", "program": "our DFT code", "energy_above_hull_meV_per_atom": 0, "magnetic_order": "none"}, "notes_on_the_results": {"notes": ["Within 1.5 eV of the Fermi level the density of states, per eV and atom and averaged over about 0.1 eV, is highest (0.49) at +1.05 eV. Within 1.5 eV of the Fermi level it is lowest (0.049) at +0.10 eV.", "The remaining notes are on the crystal's structure and ground state.", "The ground state's bands, in r²SCAN, touch or overlap only slightly, and that functional can close a real gap."]}, "run_times": {"this_property": ["Our DFT code, r²SCAN single point with density of states (8 atoms, 676 k-points, 3,456-point k-mesh for the density of states): 22 s on 4 vCPUs (AMD EPYC)."]}}